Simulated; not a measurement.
{"formula": "SrYSi4N7", "space_group": "P6_3mc", "property": "spin–orbit splittings at the band edges", "method": {"name": "r²SCAN with spin–orbit coupling", "program": "dft", "known_error": "In our tests on 11 semiconductors with no atom heavier than tellurium, r²SCAN's split-off energies were typically 5% under the measured ones (in Carrier and Wei, arXiv:cond-mat/0403409), while its gaps are usually too narrow, and its spin splittings have had only one test against measurement (Sakano et al., arXiv:1205.3005)."}, "notes": ["The bands, and so the gap, were made self-consistent with spin–orbit coupling, with no atom moved.", "The remaining notes are on the crystal's structure and ground state.", "The gap in r²SCAN is typically 20 to 30% too narrow, by our tests."], "structure": {"cell": {"a": 6.017, "c": 9.811}, "sites": [["Sr", "2b", "1/3", "2/3", 0], ["Y", "2b", "1/3", "2/3", 0.3697], ["Si", "2a", 0, 0, 0.4464], ["Si", "6c", 0.1738, 0.8262, 0.6792], ["N", "2a", 0, 0, 0.2557], ["N", "6c", 0.1527, 0.8473, 0.5066], ["N", "6c", 0.4882, 0.5118, 0.7311]], "relaxed_in": "r²SCAN", "starting_structure": "a calculated one from the Materials Project"}, "values": {"r²SCAN_gap_without_the_coupling_eV": 3.43, "r²SCAN_gap_with_the_coupling_eV": 3.43, "valence_top_at": "M", "conduction_bottom_at": "Γ", "valence_spin_splitting_meV": 0, "valence_spin_splitting_coefficient_α_eV_Å": "under 0.05", "conduction_spin_splitting_meV": 0, "conduction_spin_splitting_coefficient_α_eV_Å": "under 0.05"}, "ground_state": {"method": "r²SCAN", "program": "dft", "energy_above_hull_meV_per_atom": 0, "magnetic_order": "none"}, "notes_on_the_results": {"notes": ["Without the coupling, the conduction edge at Γ has three levels within 207 meV. With it, the second pair of levels there lies 202 meV higher than the first, and the third 211 meV higher. The closest fit to one threefold level has a split-off energy of 13 meV. That doesn't count as a value, since unrelated levels can fit so small an energy by chance.", "Without the coupling, the valence edge isn't a threefold level that lies clear of the other bands, so it gets no split-off energy.", "Spins at the valence edge: the band's two branches lie within 1 meV of each other. Near M they have no splitting that is linear in k, or one with a coefficient under 0.05 eV Å.", "Spins at the conduction edge: the band's two branches lie within 1 meV of each other. Near Γ they have no splitting that is linear in k, or one with a coefficient under 0.05 eV Å."]}, "run_times": {"this_property": ["r²SCAN+SOC single point with band energies (26 atoms, 48 k-points, with a search for the band edges): 2.5 min on 16 vCPUs (AMD EPYC)."]}}